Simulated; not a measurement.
{"formula": "Sr11AlSb9", "space_group": "Iba2", "property": "relaxed structure and formation energy", "method": {"name": "r²SCAN+rVV10", "program": "dft"}, "notes": ["A learned potential took the relaxation's first steps, and DFT finished it. No distortion of lower symmetry was looked for, except any that an order of spins or orbitals brings, so the crystal may be unstable against one.", "The values with spin–orbit coupling rest on a further run, with no atom moved. All the others leave it out.", "The hull is built from a list of measured and predicted phases of these elements, in the same method. Most of those were relaxed by a learned potential and then loosely by DFT, which in a few left the potential's cell as it was.", "A label such as Sr1 counts that element's sites, in the structure's order.", "The formation energy is relative to fcc Sr (ferromagnetic in r²SCAN+rVV10, unlike the real metal; the moments lower that metal by about 8 meV per Sr atom), fcc Al and rhombohedral Sb.", "Our list of phases has no other structure of this formula, so none was compared.", "The gap in r²SCAN+rVV10 is typically 20 to 30% too narrow, by our tests.", "With spin–orbit coupling a gap in r²SCAN+rVV10 is usually too narrow, so it needn't be nearer the real one than the gap without."], "caution": "Some of these results are doubtful; see the notes after them.", "structure": {"cell": {"a": 12.377, "b": 13.069, "c": 17.568}, "sites": [["Sr", "4a", 0, 0, 0], ["Sr", "8c", 0.0731, 0.2761, 0.0221], ["Sr", "8c", 0.094, 0.2732, 0.3397], ["Sr", "8c", 0.1577, 0.1734, 0.6806], ["Sr", "8c", 0.185, 0.4414, 0.8112], ["Sr", "8c", 0.1838, 0.4471, 0.5542], ["Al", "4a", 0, 0, 0.283], ["Sb", "4b", 0, 0.5, 0.4305], ["Sb", "8c", 0.0337, 0.3952, 0.1838], ["Sb", "8c", 0.1249, 0.1115, 0.1807], ["Sb", "8c", 0.138, 0.1313, 0.8655], ["Sb", "8c", 0.1775, 0.1788, 0.4993]], "relaxed_in": "r²SCAN+rVV10", "before_relaxation": {"source": "a guess, made by putting other elements into another crystal's structure, and relaxing or resizing it with learned potentials", "space_group": "Iba2", "cell": {"a": 12.44, "b": 13.177, "c": 17.615}, "sites": [["Sr", "4a", 0, 0, 0], ["Sr", "8c", 0.0733, 0.2764, 0.0213], ["Sr", "8c", 0.0926, 0.2734, 0.3384], ["Sr", "8c", 0.157, 0.1725, 0.6791], ["Sr", "8c", 0.1851, 0.443, 0.8095], ["Sr", "8c", 0.1845, 0.4474, 0.5522], ["Al", "4a", 0, 0, 0.2818], ["Sb", "4b", 0, 0.5, 0.4291], ["Sb", "8c", 0.034, 0.3956, 0.1826], ["Sb", "8c", 0.1253, 0.11, 0.1795], ["Sb", "8c", 0.1373, 0.1313, 0.864], ["Sb", "8c", 0.177, 0.1796, 0.498]]}}, "values": {"formation_energy_eV_per_atom": -1.221, "energy_above_hull_meV_per_atom": 0, "cohesive_energy_eV_per_atom": 3.62, "band_gap_eV": 1.3, "gap_is_direct": false, "least_direct_gap_eV": 1.42, "density_g_per_cm3": 4.88, "volume_Å3_per_atom": 33.83, "magnetic_order": "none", "formation_energy_with_spin_orbit_eV_per_atom": -1.221, "band_gap_with_spin_orbit_eV": 1.19, "least_direct_gap_with_spin_orbit_eV": 1.33, "dimensions_of_bonding": 3, "is_polar": true, "nearest_neighbours_Å": {"Al–Sb": 2.78, "Sb–Sb": 2.86, "Sr–Sb": 3.17}, "neighbours": {"Sr1": "6 Sb (2 at 3.21, 2 at 3.38 and 2 at 3.82 Å), 4 Sr (2 at 3.74 and 2 at 4.09 Å) and 1 Al at 3.81 Å", "Sr2": "6 Sb at 3.17 to 3.58 Å and 4 Sr at 3.74 to 3.93 Å", "Sr3": "6 Sb at 3.23 to 3.57 Å, 3 Sr (1 at 3.81, 1 at 3.93 and 1 at 3.95 Å) and 1 Al at 3.88 Å", "Sr4": "7 Sb at 3.20 to 3.92 Å and 1 Al at 3.49 Å", "Sr5": "6 Sb at 3.20 to 4.04 Å, 2 Sr at 3.93 and 3.95 Å and 1 Al at 4.00 Å [1 more Sb at 4.20 Å]", "Sr6": "7 Sb (6 at 3.22 to 3.64 and 1 at 4.11 Å) and 6 Sr at 3.91 to 4.23 Å", "Al": "4 Sb (2 at 2.78 and 2 at 2.82 Å) and 5 Sr (2 at 3.49, 1 at 3.81 and 2 at 3.88 Å)", "Sb1": "8 Sr at 3.20 to 3.56 Å", "Sb2": "1 Sb at 2.86 Å and 8 Sr at 3.26 to 3.92 Å [1 more Sb at 3.88 Å]", "Sb3": "1 Al at 2.78 Å, 8 Sr at 3.34 to 3.89 Å and 1 Sb at 3.88 Å", "Sb4": "1 Al at 2.82 Å, 8 Sr (6 at 3.30 to 3.57 and 2 at 4.11 to 4.20 Å) and 1 Sb at 4.11 Å", "Sb5": "8 Sr at 3.17 to 4.04 Å"}, "lowest_mixture_of_other_formulas": [{"formula": "Sr4Sb3", "space_group": "Pbam", "share_of_atoms": 0.667, "formation_energy_eV_per_atom": -1.261, "structure_is_from": "OQMD"}, {"formula": "Sr3AlSb3", "space_group": "Cmce", "share_of_atoms": 0.333, "formation_energy_eV_per_atom": -1.076, "structure_is_from": "the Materials Project"}], "energy_above_that_mixture_meV_per_atom": -22}, "notes_on_the_results": {"notes": ["The relaxed crystal is itself among the listed phases, one built by analogy with a form of Sr₁₁InSb₉.", "No moments survive from a start with parallel spins.", "The band gap is indirect, from Γ to the zone-boundary point k = (0.5, 0.5, 0). The least direct gap lies at the zone-boundary point k = (0.5, 0.5, 0). Here k is in the reciprocal axes of the conventional cell.", "Its band edges weren't searched for again with spin–orbit coupling, so its gap with that may be too wide."], "on_the_method": {"known_error": "On compounds with a large volume per atom in our tests, it missed measured formation enthalpies by 0.06 eV per atom and volumes by 1.7% on average. Its competing phases and elements may have used any of our builds. Put on one zero, their energies agreed within 0.13 meV per atom in nine of ten, but about one magnetic run in fifty ended in another state."}}, "run_times": {"relaxation_and_ground_state": ["The learned potential PET-MAD, first guess at the structure, which DFT may not use (42 atoms): 13 s on 4 vCPUs (AMD EPYC).", "r²SCAN+rVV10 single point, 3 runs (42 atoms): from 26 s (2×2×2 k-mesh, spin-polarised) to 47 s (8 k-points) on 16 vCPUs (Intel Xeon), summing to 1.9 min.", "r²SCAN+rVV10 relaxation (42 atoms, 2×2×2 k-mesh, 6 steps): 44 s on 16 vCPUs (Intel Xeon).", "r²SCAN+rVV10 single point with band energies, 3 runs (42 atoms, 2×2×2 k-mesh): from 46 s (bands at 25 k-points) to 81 s (bands at 28 k-points) on 16 vCPUs (Intel Xeon), summing to 3.4 min.", "r²SCAN+rVV10+SOC single point with band energies (42 atoms, 8 k-points, bands at 9 k-points): 3.4 min on 16 vCPUs (Intel Xeon).", "Together these used 2.5 vCPU-hours."]}}